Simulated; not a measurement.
{"formula": "Ag2Mo2O7", "space_group": "P-1", "property": "surface energy and band edges", "of": {"face": "(0 0 1)", "termination": "MoO, with O at 0.48 Å beneath it as cut"}, "method": {"name": "r²SCAN on a slab", "program": "dft"}, "notes": ["The cut breaks 19.1 Mo–O (1.75 to 2.34 Å) bonds per nm², for the two new faces together.", "The slab is bare and stoichiometric. A learned potential (PET-OMat) chose its cut and starting positions, from which r²SCAN relaxed it, with its middle held.", "The remaining notes are on the crystal's structure and ground state.", "r²SCAN puts Cu's and Ag's filled d levels too high, so such a compound's gap is typically 0.8 to 1.5 eV too narrow, and can close."], "caution": "Some of these results are doubtful; see the notes after them.", "structure": {"cell": {"a": 6.07, "b": 7.523, "c": 7.672, "alpha": 111.51, "beta": 92.5, "gamma": 113.14}, "sites": [["Ag", "2i", 0.2061, 0.2135, 0.2255], ["Ag", "2i", 0.2266, 0.7286, 0.5428], ["Mo", "2i", 0.2408, 0.7295, 0.0433], ["Mo", "2i", 0.3293, 0.3247, 0.7472], ["O", "2i", 0.075, 0.3789, 0.8928], ["O", "2i", 0.1388, 0.7502, 0.8383], ["O", "2i", 0.1669, 0.0537, 0.6667], ["O", "2i", 0.2501, 0.3902, 0.5647], ["O", "2i", 0.3571, 0.6409, 0.2682], ["O", "2i", 0.374, 0.9904, 0.2174], ["O", "2i", 0.4955, 0.3347, 0.0329]], "relaxed_in": "r²SCAN", "starting_structure": "a measured one from the Crystallography Open Database", "slab": {"atoms": 66, "thickness_A": 20.9, "surface_cell": {"a": 6.07, "b": 7.52, "gamma": 113.1}}}, "values": {"surface_energy_J_per_m2": null, "ionisation_energy_eV": null, "electron_affinity_eV": null}, "ground_state": {"method": "r²SCAN", "program": "dft", "energy_above_hull_meV_per_atom": 0, "magnetic_order": "none"}, "notes_on_the_results": {"notes": ["More than 3.5 Å below the face, neighbouring atoms move 0.5 Å against each other as the slab relaxes, so it may no longer be a piece of this crystal. So its figures are unreliable, and none is given as a value."], "on_the_method": {"known_error": "None applies, since it gives no value."}}, "run_times": {"this_property": ["The learned potential PET-OMat, first guess at the structure, which DFT may not use (22 atoms): 13 s on 4 vCPUs (Intel Xeon).", "The learned potential PET-OMat, screening and relaxations of candidate slabs, 4 runs: from 2.7 min (at most 128 atoms, 1 face) to 19 min (at most 128 atoms, 16 faces) on 16 vCPUs (AMD EPYC), summing to 31 min.", "r²SCAN relaxation in a fixed cell, 10 runs (cell with vacuum): from 27 s (44 atoms, 9 k-points, 7 steps) to 78 s (110 atoms, 6 k-points, 8 steps) on 16 vCPUs (AMD EPYC), summing to 7.9 min.", "r²SCAN single point, 14 runs: from 7 s (22 atoms, 48 k-points) to 45 s (110 atoms, 9 k-points, cell with vacuum) on 16 vCPUs (AMD EPYC), summing to 5.0 min.", "r²SCAN single point, 3 runs (44 atoms, 4 k-points, cell with vacuum): 26 to 32 s each on 4 vCPUs (AMD EPYC), summing to 87 s.", "r²SCAN single point with band energies, 5 runs (bands at 20 k-points, cell with vacuum): from 44 s (66 atoms, 12 k-points) to 95 s (110 atoms, 9 k-points) on 16 vCPUs (AMD EPYC), summing to 5.1 min.", "r²SCAN single point with band energies (22 atoms, 36 k-points, bands at 1 k-point): 18 s on 4 vCPUs (AMD EPYC).", "HSE06 single point with band energies (22 atoms, 36 k-points, bands at 2 k-points): 33 s on 16 vCPUs (AMD EPYC).", "HSE06 single point, 4 runs (4 k-points, cell with vacuum): from 26 s (44 atoms) to 73 s (66 atoms) on 16 vCPUs (AMD EPYC), summing to 3.0 min.", "Together these used 14 vCPU-hours.", "These runs were for 5 cuts of its faces together."]}}